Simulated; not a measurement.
{"title": "A matched pair for the selective deposition of Mo: Mo(PhEt)₂, with no inhibitor, on W(110) and on Si₃N₄", "precursor": "Mo(PhEt)₂ [bis(ethylbenzene)molybdenum]", "co-reactant": "H₂ [hydrogen]", "series": ["Selective deposition: each precursor, with no inhibitor, on two surfaces. The first is bare W(110), and the second is amorphous Si₃N₄ with 4.3 NH₂ and 4.3 NH per nm²"], "method": "Plane-wave PAW DFT, on periodic slabs. Learned potentials quenched any glass and proposed the poses and paths, and r²SCAN+rVV10 refined the lowest, so it gives the structures, bond lengths and charges. The other functionals' energies are single points on those structures, with hybrids only where the slab has a gap. A lower pose or path may exist, and only a few sorts of first reaction were searched.", "known_errors": "Such calculations failed our test of whether they predict a measured selectivity. A kinetic rule, which we fixed beforehand, turned their energies into a call of growth on one surface, on the other, or with no selectivity. It was right for 22 of 50 published cases (44%), where always saying “no selectivity” is right for 25. Of the 25 selective cases it got 6 and had 3 backwards, and it called 9 of the other 25 selective. Where all the functionals agreed it was right for 19 of 38. On 24 further cases it got 11, as does that same guess. This tests the slabs, the energies and that rule together, and says nothing of any one energy's accuracy. The simpler comparisons of rates that are given here weren't tested themselves, and neither they nor the methods' agreement should be read as a forecast of whether or where a film grows. Each surface is one small, ideal patch, which is taken to stay as it is. A rate is that of the most reactive site that was found, however scarce, so a face with few such sites can seem as reactive as one with many. Steps, grain boundaries, dirt, later reactions, the precursor's decomposition in the gas and the growth of nuclei are left out, so a ratio of first steps' rates isn't a film's selectivity. This method's transition states missed our check against measurements: r²SCAN+rVV10 put 18 of 19, mostly of small molecules on silicon and metals, lower against the gas than experiments do, and was off by 0.38 eV on average (76% of their mean size, or 3.7 decades in a rate at 250 °C), and rev-vdW-DF2 by 0.30 eV (59%). A second check judged r²SCAN+rVV10's mean errors by pass marks that we fixed beforehand. Its measurements are mostly of small molecules, and its desorptions mostly of weakly bound ones, near 200 K. The 55 free-energy barriers to desorption from metals were 22% off, mostly too high, which passes, but is no better than guessing one value for all (rev-vdW-DF2 was 30% off, mostly too low, and misses). Without Au and Ag r²SCAN+rVV10's error is 32%, which would miss. The 31 on bare oxides and graphite were 18% off, which passes (rev-vdW-DF2 was 29% off, and misses). The 20 prefactors of desorption were 1.5 decades off, mostly too high, which only just passes, but is no better than guessing one value for all. The 16 free-energy barriers to a first reaction on metals were 26% off, mostly too low, which misses (rev-vdW-DF2 was 26% off, mostly too low, and misses). The 14 free-energy barriers to a layer's decomposition on metals were 51% off, mostly too high, which misses, and is no better than guessing one value for all (rev-vdW-DF2 was 50% off, and misses). The worst was four times too high, in a perfect layer that left its fragments no free site, and 3 more layers gave no value. The 10 chances that a precursor reacts at a collision were 4.2 decades off, too high in 8, which misses, and is no better than guessing one value for all (rev-vdW-DF2 was 4.0 decades off, too high in 8, and misses). About half of those references are our estimates from the dose that saturates a face, whereas the calculation is for its best site. The 12 chances that H₂ or CH₄ reacts at a collision with a metal were 1.6 decades off, too high in 12, which passes (rev-vdW-DF2 was 1.0 decades off, too high in 10, and passes). The 43 full layers' densities were 27% off, which misses. On metals the outcome was right for 42 of 43 molecules that react on heating, and 18 of 27 that leave whole, which misses. Another 5 of its slowest cases hadn't ended. No rate was checked for a precursor of Mo, Ru or Hf, on a native oxide, or for any precursor on a layer. The Si₃N₄ slab isn't in its lowest form. The values here count from the slab as it was prepared, unless they say otherwise.", "definitions": "Energies are electronic ones, in eV, with no zero-point term. A binding energy, a top and a reaction energy count from the surface and the molecule apart, and are negative where they lie lower. A reaction's top is its highest saddle, or what stands in for one, and its products may lie higher still. Its barrier is that top above the whole molecule's bound state, as it's given. No barrier was searched between that state and the gas or a path's start, so the desorption barrier is taken as the binding's size. A reaction's values are those of the site where its path was followed, and its product may lie lower at another. A table of the fastest reaction's rates takes each method's own fastest at each temperature. A star marks what is bound to the surface, and ·H a molecule or ligand that has taken up a hydrogen.", "rates": {"about": "Rates are by transition-state theory, from each named method's energies on r²SCAN+rVV10's structures, with a value for each temperature. The spread is the range of the methods' logarithms. rev-vdW-DF2 and optB88-vdW are close kin, so their agreement shows little. Gases are ideal, with their translation, rigid rotation, symmetry number and spin. Calculated vibrations are r²SCAN+rVV10's harmonic ones, of the whole molecule and of the surface's light atoms that it engages. A small imaginary one counts as real, and any under 50 cm⁻¹ is raised to that. Estimated vibrations come from a rule of ours, which turns a gas's rigid motions into soft vibrations and is fitted to calculated ones, so their prefactors are only typical ones. On 919 calculated states, most of them outside that fit, it misses the free energy's thermal part by 12% on average (about 13-fold in a rate at 280 °C), and by far more with bulky ligands, so it's shifted to match a like calculated state where there is one. Every site is taken to cover 0.2 nm², to match the calculated one, to ignore its neighbours and to trap each molecule that strikes it while it's empty. Desorption follows from that by detailed balance. “At once” marks a constant over kT/h, about 10¹³ s⁻¹, where this theory fails and no spread is given. A reaction's rate is how fast an unreacted site is converted for good, if that were its only reaction. A product can fall back until its by-product leaves, or until a further step uses it up, which is assumed to take a second. Only the time that a site spends unreacted is counted, so a rate can exceed that step's. An H atom that splits off an arriving molecule on a metal is assumed not to return. The rate includes the wait for a molecule, so it can't exceed the collisions, and methods that all reach that limit may still differ on the barrier. Tunnelling, other conformers and a weakly bound molecule's free gliding are left out, so the spread isn't the whole error. These are single steps on an ideal face, and not rates of growth.", "celsius": [150, 250, 350], "pressures_Pa": {"precursor": 10, "co-reactant": 100}}, "surfaces": {"W(110)": {"is": "bare W(110)", "work_function_eV": {"r²SCAN+rVV10": 4.99}}, "Si₃N₄": {"is": "amorphous Si₃N₄ with 4.3 NH₂ and 4.3 NH per nm²", "note": "This is one patch of 1.2 nm² of one glass, whose sites differ from each other and from other patches'. Its top has tetrahedra that share an edge, which may be unusually reactive.", "slab's_band_edges_from_the_vacuum_eV": {"r²SCAN+rVV10": {"highest_filled": -4.53, "lowest_empty": -0.76}, "HSE06-D3(BJ)": {"highest_filled": -5.15, "lowest_empty": -0.75}}}}, "precursor_on_the_clean_surfaces": {"W(110)": {"cell": "1.13 nm², 64 atoms before the gas, 3×3 k-points and 510 eV", "doubts": ["Some of these results are doubtful; see the notes after them."], "whole_molecule": {"held_by": "4 bonds between its Mo and the face's W and 9 bonds between its C and the face's W", "shortest_distances_Å": {"its Mo to the face's W": 2.65, "its C to the face's W": 2.22}, "its_most_stretched_bond": "Mo–C, by 135%", "bader_charge_of_the_bound_molecule_e": -1.42, "binding_energy_eV": {"r²SCAN+rVV10": -4.71, "rev-vdW-DF2": -4.07, "optB88-vdW": -3.85, "spread": "0.86 eV (18%)"}, "vibrations": "calculated", "desorption": {"log10_rate_constant_per_second": {"r²SCAN+rVV10": [-39.1, -28.1, -20.8], "rev-vdW-DF2": [-31.5, -22.0, -15.6], "optB88-vdW": [-28.8, -19.8, -13.8], "spread": [10.3, 8.3, 7.0]}}}, "fastest_reaction_by_r²SCAN+rVV10_at_250_C": {"equation": "Mo(PhEt)₂ → C₁₆H₁₉Mo* + H*, by C–H scission", "doubts": ["Its top is the highest structure on the lowest way through all that DFT's search calculated, and may be no true saddle.", "Some of these results are doubtful; see the notes after them."], "sort": "scission of one of its C–H bonds", "lengths_at_its_top_Å": {"C–H, parting": 1.53}, "bader_charge_of_the_gas's_atoms_at_its_end_e": -2.12, "reaction_energy_eV": {"r²SCAN+rVV10": -5.21, "rev-vdW-DF2": -4.49, "optB88-vdW": -4.25, "spread": "0.96 eV (18%)"}, "vibrations": "calculated", "notes_on_the_results": {"doubts": ["An approximate top stands in for its transition state, so its rate is rough.", "On its path the molecule comes near its periodic image, so the values include that contact.", "Its reaction energy is that of a lower form of the product, to which no way was calculated."]}}, "notes_on_the_results": {"doubts": ["The bound molecule comes within 1.8 Å of its periodic image, so its energy includes that contact.", "The bound molecule has a bond far longer than in the gas (Mo–C, by 135%), so it's only loosely called whole. Its binding, and the barriers that count from it, are those of a molecule that has already opened or partly come apart."]}}}, "co_reactant_on_the_clean_surface": {"W(110)": {"cell": "1.13 nm², 64 atoms before the gas, 3×3 k-points and 510 eV", "doubts": ["Some of these results are doubtful; see the notes after them."], "whole_molecule": {"held_by": "2 bonds between its H and the face's W", "shortest_distances_Å": {"its H to the face's W": 1.87}, "its_most_stretched_bond": "H–H, by 21%", "bader_charge_of_the_bound_molecule_e": -0.18, "binding_energy_eV": {"r²SCAN+rVV10": -0.57, "rev-vdW-DF2": -0.42, "optB88-vdW": -0.35, "spread": "0.22 eV (39%)"}, "vibrations": "calculated", "desorption": {"log10_prefactor_per_second_at_250_C": 14.7, "log10_rate_constant_per_second": {"r²SCAN+rVV10": [8.5, 9.7], "rev-vdW-DF2": [10.3, 11.1, 11.7], "optB88-vdW": [11.1, 11.8, 12.3]}}}, "fastest_reaction_by_r²SCAN+rVV10_at_250_C": {"equation": "H₂ → H* + H*", "sort": "scission of its H–H bond", "lengths_at_its_top_Å": {"H–H, parting": 1.04}, "bader_charge_of_the_gas's_atoms_at_its_end_e": -0.98, "barrier_eV": {"r²SCAN+rVV10": 0.03, "rev-vdW-DF2": 0.04, "optB88-vdW": 0.05, "spread": "0.02 eV"}, "top_eV": {"r²SCAN+rVV10": -0.55, "rev-vdW-DF2": -0.38, "optB88-vdW": -0.3, "spread": "0.25 eV (45%)"}, "reaction_energy_eV": {"r²SCAN+rVV10": -1.77, "rev-vdW-DF2": -1.44, "optB88-vdW": -1.34, "spread": "0.43 eV (24%)"}, "vibrations": "calculated"}, "log10_rate_of_the_fastest_reaction_per_site_per_second": {"r²SCAN+rVV10": [6.3, 6.2, 6.2], "rev-vdW-DF2": [6.3, 6.2, 6.1], "optB88-vdW": [6.2, 6.2, 6.1], "spread": [0.1, 0.0, 0.1]}, "notes_on_the_results": {"doubts": ["The bound molecule has a bond far longer than in the gas (H–H, by 21%), so it's only loosely called whole."]}}}, "co_reactant_on_what_the_precursor_leaves_at_250_C": {"Si₃N₄": {"the_fragment": "It's the product of Mo(PhEt)₂ → Mo(PhEt)* + PhEt. The fragment is taken as given, and may form too slowly, or last too briefly, to matter. An atom that is called the face's may be the fragment's.", "cell": "1.16 nm², 124 atoms before the gas, 1×1 k-points and 510 eV", "doubts": ["Some of these results are doubtful; see the notes after them."], "whole_molecule": {"held_by": "no bond or hydrogen bond, going by distances", "shortest_distances_Å": {"its H to the face's Mo": 3.03}, "bader_charge_of_the_bound_molecule_e": -0.04, "binding_energy_eV": {"r²SCAN+rVV10": -0.12, "rev-vdW-DF2": -0.12, "optB88-vdW": -0.14, "HSE06-D3(BJ)": -0.13, "spread": "0.02 eV (17%)"}, "vibrations": "calculated", "desorption": {"log10_rate_constant_per_second": {"r²SCAN+rVV10": ["at once", "at once", "at once"], "rev-vdW-DF2": ["at once", "at once", "at once"], "optB88-vdW": ["at once", "at once", "at once"], "HSE06-D3(BJ)": ["at once", "at once", "at once"]}}}, "fastest_reaction_by_r²SCAN+rVV10_at_250_C": {"equation": "Mo(PhEt)* + H₂ → Mo(H₂)* + PhEt, with the co-reactant's H–H bond parted", "doubts": ["Some of these results are doubtful; see the notes after them."], "sort": "displacement of the fragment's PhEt", "lengths_at_its_top_Å": {"Mo–C, parting": 2.86, "Mo–H, forming": 2.1}, "barrier_eV": {"r²SCAN+rVV10": 1.58, "rev-vdW-DF2": 1.54, "optB88-vdW": 1.52, "HSE06-D3(BJ)": 1.66, "spread": "0.14 eV (9%)"}, "top_eV": {"r²SCAN+rVV10": 1.46, "rev-vdW-DF2": 1.42, "optB88-vdW": 1.37, "HSE06-D3(BJ)": 1.53, "spread": "0.16 eV (11%)"}, "vibrations": "calculated", "log10_prefactor_per_second_at_250_C": 12.5, "notes_on_the_results": {"doubts": ["The total spin changes on its way, and that crossing wasn't calculated."]}}, "log10_rate_of_the_fastest_reaction_per_site_per_second": {"r²SCAN+rVV10": [-13.4, -10.0, -7.7], "rev-vdW-DF2": [-13.0, -9.6, -7.4], "optB88-vdW": [-12.4, -9.2, -7.0], "HSE06-D3(BJ)": [-14.3, -10.7, -8.3], "spread": [1.9, 1.5, 1.3]}, "notes_on_the_results": {"doubts": ["D3's coefficients for Mo switch near these structures, by a step of about 0.10 eV for each such atom, so HSE06-D3(BJ)'s values are less sure."]}}}}